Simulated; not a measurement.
{"material": "amorphous Nd₀.₇Ti₀.₃O₁.₆₅ on GaN", "family": "amorphous insulators on GaN and silicon carbide", "design": {"channel": "GaN", "host": "Nd", "guest": "Ti", "share": 0.3, "nitrogen": 0}, "what": "one periodic stack of amorphous Nd₀.₇Ti₀.₃O₁.₆₅ and GaN(0001), with two interfaces", "formula": "Ga120Nd28Ti12H18N120O75", "method": "Quenched from the melt with the learned potential PET-MAD, and partly relaxed in r²SCAN (our DFT code) with the channel's inner planes held. The barriers use this stack's line-up, HSE06 edges for the channel, and dielectric-dependent PBE0 edges for the vibrating glass. The channel is two mirrored halves, whose backs are capped with hydrogen and face each other across a gap.", "check_against_measurements": {"summary": "Barriers for holes were compared with 18 photoemission values from three groups, mostly of simple oxides on GaN. A change of insulator within one group's values was 0.63 eV off, against 1.03 eV for predicting no change, but among the metal oxides alone it was hardly better than predicting no change. Barriers for electrons failed the same check (1.6 eV off, no better than no change), and oxynitrides, the interface's own dipole and the other properties are unchecked.", "properties": {"barrier for holes": {"bar": "missed, with an error in a change of 0.63 eV, where 0.5 was allowed and predicting no change gives 1.03", "least_change_taken_as_resolved": "0.65 eV"}}, "failed": {"barrier for electrons": "an error in a change of 1.63 eV, against a bar of 0.50 and 1.60 for predicting no change"}}, "known_limit": "Against 12 measured cases on GaN and SiC, ten of this method's conduction edges were within about 0.8 eV, as often high as low. MgO's was about 3 eV too low, and that of an oxide of Al and Ti 1.5 eV too high. So a change in the barrier for electrons between insulators was no better than predicting none. Where our DFT code holds a lanthanide's 4f shell in the core, it uses pslibrary's PAW files with an added f projector. That projector was set by agreement with VASP, so a repeat in VASP isn't wholly independent.", "caveats": ["The learned potential treated Nd as La. DFT has Nd with its 4f shell in the core, so the edges leave out any 4f levels.", "By our own rule, a cell is partly crystallised if its cations' strongest Bragg peak is over half a perfect crystal's. Glassy ones have 0.15 to 0.4 of it, and some lie between.", "The hybrid's gaps of these glasses can miss those of real films by about 2 eV either way. Silica's is 9.9 eV against a measured 8.9 (Afanas'ev and Stesmans, 2000), and MgO's barriers on GaN are 2.3 eV for holes and 0.1 for electrons, against a measured 1.2 and 2.8 (Supardan and colleagues, 2019)."], "quench_ps": 13.8, "partly_crystallised": false, "strongest_bragg_peak_of_the_cations": 0.32, "barriers_ev": {"electrons": 1.955, "holes": 0.181}, "r2scan_gap_at_one_k_point_ev": 1.116, "largest_force_left_ev_angstrom": 0.36, "structure_from_learned_potential": {"lattice_angstrom": [[9.567, 5.524, 0.0], [-9.567, 5.524, 0.0], [0.0, 0.0, 47.729]], "sites_fractional": [["Ga", 0.9972, 0.4968, 0.5871], ["Ga", 0.1533, 0.8223, 0.5872], ["Ga", 0.9996, 0.9993, 0.5871], ["Ga", 0.1724, 0.3398, 0.589], ["Ga", 0.3351, 0.6676, 0.588], ["Ga", 0.3289, 0.1628, 0.5809], ["Ga", 0.5025, 0.5042, 0.5874], ["Ga", 0.6661, 0.8299, 0.5881], ["Ga", 0.4994, 0.998, 0.5911], ["Ga", 0.67, 0.3337, 0.5802], ["Ga", 0.8321, 0.6723, 0.5837], ["Ga", 0.84, 0.1672, 0.5887], ["N", 0.1661, 0.6621, 0.5742], ["N", 0.3293, 0.9942, 0.5764], ["N", 0.1672, 0.1715, 0.5741], ["N", 0.3364, 0.5025, 0.5739], ["N", 0.5005, 0.836, 0.5752], ["N", 0.4994, 0.3316, 0.575], ["N", 0.6633, 0.6658, 0.5723], ["N", 0.8326, 0.9983, 0.5745], ["N", 0.667, 0.1641, 0.5756], ["N", 0.8331, 0.5021, 0.5726], ["N", 0.0005, 0.8364, 0.5721], ["N", 0.0036, 0.3338, 0.5746], ["Ga", 0.1671, 0.6656, 0.5333], ["Ga", 0.3331, 0.9969, 0.5333], ["Ga", 0.1645, 0.1676, 0.5326], ["Ga", 0.3331, 0.5006, 0.5334], ["Ga", 0.5002, 0.8331, 0.534], ["Ga", 0.4999, 0.3351, 0.5319], ["Ga", 0.6659, 0.6673, 0.5324], ["Ga", 0.8328, 0.9992, 0.5336], ["Ga", 0.6669, 0.1635, 0.5332], ["Ga", 0.8355, 0.502, 0.5317], ["Ga", 0.0008, 0.8345, 0.5321], ["Ga", 0.0007, 0.3333, 0.5336], ["N", 0.0, 0.5, 0.52], ["N", 0.1667, 0.8333, 0.52], ["N", 0.0, 0.0, 0.52], ["N", 0.1667, 0.3333, 0.52], ["N", 0.3333, 0.6667, 0.52], ["N", 0.3333, 0.1667, 0.52], ["N", 0.5, 0.5, 0.52], ["N", 0.6667, 0.8333, 0.52], ["N", 0.5, 0.0, 0.52], ["N", 0.6667, 0.3333, 0.52], ["N", 0.8333, 0.6667, 0.52], ["N", 0.8333, 0.1667, 0.52], ["Ga", 0.0, 0.5, 0.479], ["Ga", 0.1667, 0.8333, 0.479], ["Ga", 0.0, 0.0, 0.479], ["Ga", 0.1667, 0.3333, 0.479], ["Ga", 0.3333, 0.6667, 0.479], ["Ga", 0.3333, 0.1667, 0.479], ["Ga", 0.5, 0.5, 0.479], ["Ga", 0.6667, 0.8333, 0.479], ["Ga", 0.5, 0.0, 0.479], ["Ga", 0.6667, 0.3333, 0.479], ["Ga", 0.8333, 0.6667, 0.479], ["Ga", 0.8333, 0.1667, 0.479], ["N", 0.1667, 0.6667, 0.4656], ["N", 0.3333, 1.0, 0.4656], ["N", 0.1667, 0.1667, 0.4656], ["N", 0.3333, 0.5, 0.4656], ["N", 0.5, 0.8333, 0.4656], ["N", 0.5, 0.3333, 0.4656], ["N", 0.6667, 0.6667, 0.4656], ["N", 0.8333, 1.0, 0.4656], ["N", 0.6667, 0.1667, 0.4656], ["N", 0.8333, 0.5, 0.4656], ["N", 0.0, 0.8333, 0.4656], ["N", 1.0, 0.3333, 0.4656], ["Ga", 0.1667, 0.6667, 0.4246], ["Ga", 0.3333, 1.0, 0.4246], ["Ga", 0.1667, 0.1667, 0.4246], ["Ga", 0.3333, 0.5, 0.4246], ["Ga", 0.5, 0.8333, 0.4246], ["Ga", 0.5, 0.3333, 0.4246], ["Ga", 0.6667, 0.6667, 0.4246], ["Ga", 0.8333, 1.0, 0.4246], ["Ga", 0.6667, 0.1667, 0.4246], ["Ga", 0.8333, 0.5, 0.4246], ["Ga", 0.0, 0.8333, 0.4246], ["Ga", 1.0, 0.3333, 0.4246], ["N", 0.0, 0.5, 0.4112], ["N", 0.1667, 0.8333, 0.4112], ["N", 0.0, 0.0, 0.4112], ["N", 0.1667, 0.3333, 0.4112], ["N", 0.3333, 0.6667, 0.4112], ["N", 0.3333, 0.1667, 0.4112], ["N", 0.5, 0.5, 0.4112], ["N", 0.6667, 0.8333, 0.4112], ["N", 0.5, 0.0, 0.4112], ["N", 0.6667, 0.3333, 0.4112], ["N", 0.8333, 0.6667, 0.4112], ["N", 0.8333, 0.1667, 0.4112], ["Ga", 0.0, 0.5, 0.3702], ["Ga", 0.1667, 0.8333, 0.3702], ["Ga", 0.0, 0.0, 0.3702], ["Ga", 0.1667, 0.3333, 0.3702], ["Ga", 0.3333, 0.6667, 0.3702], ["Ga", 0.3333, 0.1667, 0.3702], ["Ga", 0.5, 0.5, 0.3702], ["Ga", 0.6667, 0.8333, 0.3702], ["Ga", 0.5, 0.0, 0.3702], ["Ga", 0.6667, 0.3333, 0.3702], ["Ga", 0.8333, 0.6667, 0.3702], ["Ga", 0.8333, 0.1667, 0.3702], ["N", 0.1667, 0.6667, 0.3568], ["N", 0.3333, 1.0, 0.3568], ["N", 0.1667, 0.1667, 0.3568], ["N", 0.3333, 0.5, 0.3568], ["N", 0.5, 0.8333, 0.3568], ["N", 0.5, 0.3333, 0.3568], ["N", 0.6667, 0.6667, 0.3568], ["N", 0.8333, 1.0, 0.3568], ["N", 0.6667, 0.1667, 0.3568], ["N", 0.8333, 0.5, 0.3568], ["N", 0.0, 0.8333, 0.3568], ["N", 1.0, 0.3333, 0.3568], ["H", 0.3333, 1.0, 0.3354], ["H", 0.1667, 0.1667, 0.3354], ["H", 0.3333, 0.5, 0.3354], ["H", 0.5, 0.8333, 0.3354], ["H", 0.6667, 0.6667, 0.3354], ["H", 0.6667, 0.1667, 0.3354], ["H", 0.8333, 0.5, 0.3354], ["H", 0.0, 0.8333, 0.3354], ["H", 1.0, 0.3333, 0.3354], ["Ga", 0.0132, 0.5069, 0.0008], ["Ga", 0.165, 0.8366, 0.9998], ["Ga", 0.9999, 0.9988, 0.9985], ["Ga", 0.1609, 0.3251, 0.0006], ["Ga", 0.332, 0.6651, 0.0084], ["Ga", 0.3358, 0.1673, 0.9972], ["Ga", 0.4893, 0.5013, 0.9996], ["Ga", 0.6728, 0.8345, 0.0013], ["Ga", 0.4966, 0.9878, 0.999], ["Ga", 0.6617, 0.3267, 0.9983], ["Ga", 0.8288, 0.653, 0.0005], ["Ga", 0.8289, 0.1688, 0.999], ["N", 0.1709, 0.6754, 0.0153], ["N", 0.3351, 0.9999, 0.0122], ["N", 0.1679, 0.1623, 0.0128], ["N", 0.3234, 0.4942, 0.0152], ["N", 0.5028, 0.828, 0.0148], ["N", 0.4995, 0.3372, 0.0119], ["N", 0.6638, 0.6621, 0.0129], ["N", 0.8361, 0.0046, 0.013], ["N", 0.6587, 0.1593, 0.0128], ["N", 0.8351, 0.4898, 0.0131], ["N", 0.9943, 0.8283, 0.0126], ["N", 0.9988, 0.3328, 0.0133], ["Ga", 0.1653, 0.6679, 0.0561], ["Ga", 0.334, 0.0007, 0.0536], ["Ga", 0.1672, 0.1654, 0.0539], ["Ga", 0.3324, 0.4973, 0.056], ["Ga", 0.5023, 0.8351, 0.0558], ["Ga", 0.5, 0.3333, 0.0535], ["Ga", 0.6663, 0.6657, 0.0543], ["Ga", 0.8349, 0.0017, 0.0541], ["Ga", 0.6659, 0.1662, 0.0539], ["Ga", 0.833, 0.4979, 0.0542], ["Ga", 0.9991, 0.8331, 0.054], ["Ga", 0.9996, 0.3329, 0.0543], ["N", 0.0, 0.5, 0.0678], ["N", 0.1667, 0.8333, 0.0678], ["N", 0.0, 0.0, 0.0678], ["N", 0.1667, 0.3333, 0.0678], ["N", 0.3333, 0.6667, 0.0678], ["N", 0.3333, 0.1667, 0.0678], ["N", 0.5, 0.5, 0.0678], ["N", 0.6667, 0.8333, 0.0678], ["N", 0.5, 0.0, 0.0678], ["N", 0.6667, 0.3333, 0.0678], ["N", 0.8333, 0.6667, 0.0678], ["N", 0.8333, 0.1667, 0.0678], ["Ga", 0.0, 0.5, 0.1088], ["Ga", 0.1667, 0.8333, 0.1088], ["Ga", 0.0, 0.0, 0.1088], ["Ga", 0.1667, 0.3333, 0.1088], ["Ga", 0.3333, 0.6667, 0.1088], ["Ga", 0.3333, 0.1667, 0.1088], ["Ga", 0.5, 0.5, 0.1088], ["Ga", 0.6667, 0.8333, 0.1088], ["Ga", 0.5, 0.0, 0.1088], ["Ga", 0.6667, 0.3333, 0.1088], ["Ga", 0.8333, 0.6667, 0.1088], ["Ga", 0.8333, 0.1667, 0.1088], ["N", 0.1667, 0.6667, 0.1222], ["N", 0.3333, 1.0, 0.1222], ["N", 0.1667, 0.1667, 0.1222], ["N", 0.3333, 0.5, 0.1222], ["N", 0.5, 0.8333, 0.1222], ["N", 0.5, 0.3333, 0.1222], ["N", 0.6667, 0.6667, 0.1222], ["N", 0.8333, 1.0, 0.1222], ["N", 0.6667, 0.1667, 0.1222], ["N", 0.8333, 0.5, 0.1222], ["N", 0.0, 0.8333, 0.1222], ["N", 1.0, 0.3333, 0.1222], ["Ga", 0.1667, 0.6667, 0.1632], ["Ga", 0.3333, 1.0, 0.1632], ["Ga", 0.1667, 0.1667, 0.1632], ["Ga", 0.3333, 0.5, 0.1632], ["Ga", 0.5, 0.8333, 0.1632], ["Ga", 0.5, 0.3333, 0.1632], ["Ga", 0.6667, 0.6667, 0.1632], ["Ga", 0.8333, 1.0, 0.1632], ["Ga", 0.6667, 0.1667, 0.1632], ["Ga", 0.8333, 0.5, 0.1632], ["Ga", 0.0, 0.8333, 0.1632], ["Ga", 1.0, 0.3333, 0.1632], ["N", 0.0, 0.5, 0.1767], ["N", 0.1667, 0.8333, 0.1767], ["N", 0.0, 0.0, 0.1767], ["N", 0.1667, 0.3333, 0.1767], ["N", 0.3333, 0.6667, 0.1767], ["N", 0.3333, 0.1667, 0.1767], ["N", 0.5, 0.5, 0.1767], ["N", 0.6667, 0.8333, 0.1767], ["N", 0.5, 0.0, 0.1767], ["N", 0.6667, 0.3333, 0.1767], ["N", 0.8333, 0.6667, 0.1767], ["N", 0.8333, 0.1667, 0.1767], ["Ga", 0.0, 0.5, 0.2177], ["Ga", 0.1667, 0.8333, 0.2177], ["Ga", 0.0, 0.0, 0.2177], ["Ga", 0.1667, 0.3333, 0.2177], ["Ga", 0.3333, 0.6667, 0.2177], ["Ga", 0.3333, 0.1667, 0.2177], ["Ga", 0.5, 0.5, 0.2177], ["Ga", 0.6667, 0.8333, 0.2177], ["Ga", 0.5, 0.0, 0.2177], ["Ga", 0.6667, 0.3333, 0.2177], ["Ga", 0.8333, 0.6667, 0.2177], ["Ga", 0.8333, 0.1667, 0.2177], ["N", 0.1667, 0.6667, 0.2311], ["N", 0.3333, 1.0, 0.2311], ["N", 0.1667, 0.1667, 0.2311], ["N", 0.3333, 0.5, 0.2311], ["N", 0.5, 0.8333, 0.2311], ["N", 0.5, 0.3333, 0.2311], ["N", 0.6667, 0.6667, 0.2311], ["N", 0.8333, 1.0, 0.2311], ["N", 0.6667, 0.1667, 0.2311], ["N", 0.8333, 0.5, 0.2311], ["N", 0.0, 0.8333, 0.2311], ["N", 1.0, 0.3333, 0.2311], ["H", 0.3333, 1.0, 0.2524], ["H", 0.1667, 0.1667, 0.2524], ["H", 0.3333, 0.5, 0.2524], ["H", 0.5, 0.8333, 0.2524], ["H", 0.6667, 0.6667, 0.2524], ["H", 0.6667, 0.1667, 0.2524], ["H", 0.8333, 0.5, 0.2524], ["H", 0.0, 0.8333, 0.2524], ["H", 1.0, 0.3333, 0.2524], ["O", 0.6659, 0.8093, 0.6262], ["O", 0.1261, 0.8792, 0.8148], ["O", 0.835, 0.2035, 0.8382], ["O", 0.8302, 0.6831, 0.6214], ["O", 0.123, 0.7478, 0.7649], ["O", 0.9709, 0.9767, 0.9038], ["Ti", 0.0061, 0.9718, 0.66], ["Nd", 0.5281, 0.4095, 0.9329], ["O", 0.585, 0.4731, 0.7262], ["Nd", 0.6899, 0.0095, 0.656], ["O", 0.2045, 0.9996, 0.8707], ["O", 0.7842, 0.1967, 0.9004], ["Nd", 0.8363, 0.7831, 0.936], ["O", 0.5313, 0.6142, 0.6725], ["O", 0.7416, 0.9443, 0.8579], ["O", 0.998, 0.9959, 0.9597], ["O", 0.0862, 0.6074, 0.8501], ["Nd", 0.2081, 0.0308, 0.9245], ["O", 0.9581, 0.1813, 0.7315], ["Nd", 0.7966, 0.2572, 0.7437], ["Ti", 0.9376, 0.612, 0.6431], ["O", 0.7883, 0.4588, 0.8296], ["O", 0.667, 0.3758, 0.7706], ["Nd", 0.2972, 0.8479, 0.8605], ["Ti", 0.751, 0.5444, 0.7468], ["Nd", 0.6855, 0.9333, 0.8042], ["O", 0.3302, 0.6628, 0.9364], ["Ti", 0.3823, 0.6125, 0.7888], ["O", 0.5113, 0.5125, 0.6257], ["O", 0.586, 0.9075, 0.9102], ["Nd", 0.8049, 0.9131, 0.718], ["O", 0.0796, 0.5567, 0.9637], ["O", 0.7388, 0.4875, 0.9079], ["O", 0.7812, 0.2485, 0.6785], ["O", 0.0443, 0.662, 0.9131], ["O", 0.1559, 0.1735, 0.7707], ["O", 0.2929, 0.8289, 0.7037], ["O", 0.9257, 0.0099, 0.8098], ["O", 0.4278, 0.4846, 0.7751], ["Ti", 0.5338, 0.7917, 0.9388], ["Ti", 0.36, 0.5291, 0.6461], ["Nd", 0.4143, 0.5425, 0.7191], ["O", 0.6169, 0.9294, 0.7016], ["O", 0.535, 0.6975, 0.813], ["O", 0.1034, 0.7589, 0.6234], ["Ti", 0.257, 0.4617, 0.9385], ["O", 0.4894, 0.9272, 0.9618], ["Nd", 0.3679, 0.2469, 0.8598], ["O", 0.2872, 0.3003, 0.7206], ["O", 0.8115, 0.609, 0.9628], ["O", 0.3068, 0.8844, 0.9133], ["O", 0.9853, 0.1095, 0.6761], ["O", 0.649, 0.3091, 0.9591], ["Nd", 0.0092, 0.3335, 0.6618], ["Nd", 0.4266, 0.2635, 0.761], ["O", 0.3194, 0.4045, 0.9097], ["O", 0.3522, 0.174, 0.9589], ["Nd", 0.0051, 0.5652, 0.8029], ["Nd", 0.0565, 0.2557, 0.8051], ["O", 0.844, 0.4818, 0.7244], ["Nd", 0.5576, 0.0998, 0.9287], ["O", 0.0548, 0.9842, 0.728], ["O", 0.1491, 0.3115, 0.9616], ["O", 0.042, 0.0102, 0.6238], ["O", 0.8301, 0.6395, 0.7823], ["O", 0.8042, 0.7227, 0.8509], ["O", 0.3602, 0.8272, 0.8068], ["Nd", 0.9674, 0.8812, 0.7766], ["O", 0.0467, 0.6221, 0.6722], ["Ti", 0.25, 0.8794, 0.7897], ["O", 0.6473, 0.0787, 0.774], ["Ti", 0.6873, 0.6713, 0.6488], ["O", 0.1614, 0.8415, 0.9605], ["O", 0.3994, 0.695, 0.7542], ["O", 0.9376, 0.4671, 0.6243], ["Ti", 0.7272, 0.0975, 0.8671], ["O", 0.3406, 0.6649, 0.6276], ["O", 0.1503, 0.2457, 0.8489], ["Nd", 0.6256, 0.5335, 0.8139], ["O", 0.9138, 0.3444, 0.7854], ["O", 0.4384, 0.2034, 0.9044], ["O", 0.7579, 0.8781, 0.7642], ["O", 0.1212, 0.9131, 0.6733], ["O", 0.4704, 0.274, 0.8144], ["Nd", 0.6449, 0.3437, 0.689], ["O", 0.3418, 0.0252, 0.7659], ["Nd", 0.955, 0.1579, 0.9307], ["Ti", 0.1925, 0.7298, 0.9365], ["O", 0.8216, 0.8304, 0.6692], ["O", 0.4301, 0.5093, 0.9628], ["O", 0.7643, 0.5528, 0.6635], ["O", 0.4954, 0.9947, 0.6296], ["O", 0.8591, 0.1684, 0.6263], ["Nd", 0.4665, 0.9379, 0.7363], ["O", 0.3588, 0.6803, 0.869], ["O", 0.8419, 0.7241, 0.7304], ["O", 0.2577, 0.495, 0.6776], ["O", 0.6002, 0.6788, 0.9196], ["O", 0.2066, 0.5078, 0.8039], ["Nd", 0.0602, 0.7544, 0.7146], ["O", 0.0869, 0.4074, 0.9155], ["O", 0.8228, 0.1942, 0.9607], ["O", 0.5576, 0.0638, 0.8538], ["O", 0.5599, 0.182, 0.7231], ["Nd", 0.5786, 0.7103, 0.8721], ["Nd", 0.9873, 0.9647, 0.8552], ["Nd", 0.8778, 0.5826, 0.8709], ["O", 0.2072, 0.3737, 0.6271], ["Nd", 0.6614, 0.2339, 0.8123], ["O", 0.6876, 0.8441, 0.9624], ["Ti", 0.1155, 0.1685, 0.7339], ["Nd", 0.2805, 0.8281, 0.657], ["O", 0.4998, 0.4847, 0.8556], ["Nd", 0.18, 0.4643, 0.8698], ["Nd", 0.8764, 0.4361, 0.9383]]}, "structure_after_r2scan": {"lattice_angstrom": [[9.567, 5.524, 0.0], [-9.567, 5.524, 0.0], [0.0, 0.0, 47.729]], "sites_fractional": [["Ga", 0.9982, 0.4968, 0.5889], ["Ga", 0.153, 0.8226, 0.5884], ["Ga", 0.0007, 0.0003, 0.5879], ["Ga", 0.1729, 0.3405, 0.5899], ["Ga", 0.3347, 0.6681, 0.5902], ["Ga", 0.3284, 0.1629, 0.5821], ["Ga", 0.5022, 0.5057, 0.5887], ["Ga", 0.6675, 0.8311, 0.5905], ["Ga", 0.4994, 0.9973, 0.5928], ["Ga", 0.6701, 0.3339, 0.5817], ["Ga", 0.8325, 0.6731, 0.5853], ["Ga", 0.8404, 0.1666, 0.5899], ["N", 0.1664, 0.6625, 0.575], ["N", 0.3299, 0.9947, 0.5769], ["N", 0.1678, 0.1725, 0.5742], ["N", 0.3367, 0.5044, 0.5746], ["N", 0.5008, 0.8356, 0.5763], ["N", 0.4996, 0.3326, 0.5755], ["N", 0.664, 0.6671, 0.5733], ["N", 0.833, 0.998, 0.575], ["N", 0.6666, 0.1638, 0.5763], ["N", 0.8342, 0.5024, 0.5737], ["N", 0.0006, 0.8365, 0.5725], ["N", 0.0033, 0.3342, 0.5751], ["Ga", 0.1673, 0.6654, 0.5341], ["Ga", 0.3331, 0.9968, 0.534], ["Ga", 0.1645, 0.1678, 0.5331], ["Ga", 0.3332, 0.5011, 0.5341], ["Ga", 0.5002, 0.8328, 0.535], ["Ga", 0.4999, 0.3352, 0.5326], ["Ga", 0.666, 0.6678, 0.5333], ["Ga", 0.8326, 0.9988, 0.5343], ["Ga", 0.6667, 0.1634, 0.5339], ["Ga", 0.8357, 0.5023, 0.5326], ["Ga", 0.0007, 0.8345, 0.5328], ["Ga", 0.0007, 0.3334, 0.5343], ["N", 0.0, 0.5, 0.52], ["N", 0.1667, 0.8333, 0.52], ["N", 0.0, 0.0, 0.52], ["N", 0.1667, 0.3333, 0.52], ["N", 0.3333, 0.6667, 0.52], ["N", 0.3333, 0.1667, 0.52], ["N", 0.5, 0.5, 0.52], ["N", 0.6667, 0.8333, 0.52], ["N", 0.5, 0.0, 0.52], ["N", 0.6667, 0.3333, 0.52], ["N", 0.8333, 0.6667, 0.52], ["N", 0.8333, 0.1667, 0.52], ["Ga", 0.0, 0.5, 0.479], ["Ga", 0.1667, 0.8333, 0.479], ["Ga", 0.0, 0.0, 0.479], ["Ga", 0.1667, 0.3333, 0.479], ["Ga", 0.3333, 0.6667, 0.479], ["Ga", 0.3333, 0.1667, 0.479], ["Ga", 0.5, 0.5, 0.479], ["Ga", 0.6667, 0.8333, 0.479], ["Ga", 0.5, 0.0, 0.479], ["Ga", 0.6667, 0.3333, 0.479], ["Ga", 0.8333, 0.6667, 0.479], ["Ga", 0.8333, 0.1667, 0.479], ["N", 0.1667, 0.6667, 0.4656], ["N", 0.3333, 1.0, 0.4656], ["N", 0.1667, 0.1667, 0.4656], ["N", 0.3333, 0.5, 0.4656], ["N", 0.5, 0.8333, 0.4656], ["N", 0.5, 0.3333, 0.4656], ["N", 0.6667, 0.6667, 0.4656], ["N", 0.8333, 1.0, 0.4656], ["N", 0.6667, 0.1667, 0.4656], ["N", 0.8333, 0.5, 0.4656], ["N", 0.0, 0.8333, 0.4656], ["N", 1.0, 0.3333, 0.4656], ["Ga", 0.1667, 0.6667, 0.4246], ["Ga", 0.3333, 1.0, 0.4246], ["Ga", 0.1667, 0.1667, 0.4246], ["Ga", 0.3333, 0.5, 0.4246], ["Ga", 0.5, 0.8333, 0.4246], ["Ga", 0.5, 0.3333, 0.4246], ["Ga", 0.6667, 0.6667, 0.4246], ["Ga", 0.8333, 1.0, 0.4246], ["Ga", 0.6667, 0.1667, 0.4246], ["Ga", 0.8333, 0.5, 0.4246], ["Ga", 0.0, 0.8333, 0.4246], ["Ga", 1.0, 0.3333, 0.4246], ["N", 0.0, 0.5, 0.4112], ["N", 0.1667, 0.8333, 0.4112], ["N", 0.0, 0.0, 0.4112], ["N", 0.1667, 0.3333, 0.4112], ["N", 0.3333, 0.6667, 0.4112], ["N", 0.3333, 0.1667, 0.4112], ["N", 0.5, 0.5, 0.4112], ["N", 0.6667, 0.8333, 0.4112], ["N", 0.5, 0.0, 0.4112], ["N", 0.6667, 0.3333, 0.4112], ["N", 0.8333, 0.6667, 0.4112], ["N", 0.8333, 0.1667, 0.4112], ["Ga", 0.0, 0.5, 0.3702], ["Ga", 0.1667, 0.8333, 0.3702], ["Ga", 0.0, 0.0, 0.3702], ["Ga", 0.1667, 0.3333, 0.3702], ["Ga", 0.3333, 0.6667, 0.3702], ["Ga", 0.3333, 0.1667, 0.3702], ["Ga", 0.5, 0.5, 0.3702], ["Ga", 0.6667, 0.8333, 0.3702], ["Ga", 0.5, 0.0, 0.3702], ["Ga", 0.6667, 0.3333, 0.3702], ["Ga", 0.8333, 0.6667, 0.3702], ["Ga", 0.8333, 0.1667, 0.3702], ["N", 0.1667, 0.6667, 0.3568], ["N", 0.3333, 1.0, 0.3568], ["N", 0.1667, 0.1667, 0.3568], ["N", 0.3333, 0.5, 0.3568], ["N", 0.5, 0.8333, 0.3568], ["N", 0.5, 0.3333, 0.3568], ["N", 0.6667, 0.6667, 0.3568], ["N", 0.8333, 1.0, 0.3568], ["N", 0.6667, 0.1667, 0.3568], ["N", 0.8333, 0.5, 0.3568], ["N", 0.0, 0.8333, 0.3568], ["N", 1.0, 0.3333, 0.3568], ["H", 0.3333, 1.0, 0.3354], ["H", 0.1667, 0.1667, 0.3354], ["H", 0.3333, 0.5, 0.3354], ["H", 0.5, 0.8333, 0.3354], ["H", 0.6667, 0.6667, 0.3354], ["H", 0.6667, 0.1667, 0.3354], ["H", 0.8333, 0.5, 0.3354], ["H", 0.0, 0.8333, 0.3354], ["H", 1.0, 0.3333, 0.3354], ["Ga", 0.0123, 0.5088, 0.0013], ["Ga", 0.1661, 0.8379, 0.9992], ["Ga", 0.9995, 0.9993, 0.9977], ["Ga", 0.1624, 0.3278, 0.0009], ["Ga", 0.3324, 0.6668, 0.0058], ["Ga", 0.3357, 0.1693, 0.9965], ["Ga", 0.4919, 0.5012, 0.9995], ["Ga", 0.6733, 0.8363, 0.0001], ["Ga", 0.4992, 0.9927, 0.998], ["Ga", 0.661, 0.327, 0.9985], ["Ga", 0.8294, 0.6568, 0.9979], ["Ga", 0.8304, 0.1712, 0.9987], ["N", 0.1727, 0.6776, 0.0152], ["N", 0.3362, 0.0021, 0.0119], ["N", 0.1676, 0.1634, 0.0127], ["N", 0.326, 0.4976, 0.0147], ["N", 0.503, 0.8301, 0.0138], ["N", 0.4994, 0.3371, 0.0124], ["N", 0.6654, 0.6644, 0.0125], ["N", 0.8363, 0.0057, 0.0128], ["N", 0.6605, 0.1615, 0.013], ["N", 0.8342, 0.4938, 0.0125], ["N", 0.9952, 0.8293, 0.0122], ["N", 0.0, 0.3352, 0.0136], ["Ga", 0.1665, 0.6686, 0.0556], ["Ga", 0.3343, 0.001, 0.0531], ["Ga", 0.1671, 0.1652, 0.0536], ["Ga", 0.3325, 0.4984, 0.0553], ["Ga", 0.502, 0.8348, 0.0548], ["Ga", 0.4997, 0.3332, 0.0534], ["Ga", 0.6668, 0.6661, 0.0536], ["Ga", 0.8348, 0.0018, 0.0536], ["Ga", 0.6659, 0.1662, 0.0537], ["Ga", 0.8326, 0.4988, 0.0536], ["Ga", 0.9988, 0.8328, 0.0533], ["Ga", 0.9995, 0.333, 0.0542], ["N", 0.0, 0.5, 0.0678], ["N", 0.1667, 0.8333, 0.0678], ["N", 0.0, 0.0, 0.0678], ["N", 0.1667, 0.3333, 0.0678], ["N", 0.3333, 0.6667, 0.0678], ["N", 0.3333, 0.1667, 0.0678], ["N", 0.5, 0.5, 0.0678], ["N", 0.6667, 0.8333, 0.0678], ["N", 0.5, 0.0, 0.0678], ["N", 0.6667, 0.3333, 0.0678], ["N", 0.8333, 0.6667, 0.0678], ["N", 0.8333, 0.1667, 0.0678], ["Ga", 0.0, 0.5, 0.1088], ["Ga", 0.1667, 0.8333, 0.1088], ["Ga", 0.0, 0.0, 0.1088], ["Ga", 0.1667, 0.3333, 0.1088], ["Ga", 0.3333, 0.6667, 0.1088], ["Ga", 0.3333, 0.1667, 0.1088], ["Ga", 0.5, 0.5, 0.1088], ["Ga", 0.6667, 0.8333, 0.1088], ["Ga", 0.5, 0.0, 0.1088], ["Ga", 0.6667, 0.3333, 0.1088], ["Ga", 0.8333, 0.6667, 0.1088], ["Ga", 0.8333, 0.1667, 0.1088], ["N", 0.1667, 0.6667, 0.1222], ["N", 0.3333, 1.0, 0.1222], ["N", 0.1667, 0.1667, 0.1222], ["N", 0.3333, 0.5, 0.1222], ["N", 0.5, 0.8333, 0.1222], ["N", 0.5, 0.3333, 0.1222], ["N", 0.6667, 0.6667, 0.1222], ["N", 0.8333, 1.0, 0.1222], ["N", 0.6667, 0.1667, 0.1222], ["N", 0.8333, 0.5, 0.1222], ["N", 0.0, 0.8333, 0.1222], ["N", 1.0, 0.3333, 0.1222], ["Ga", 0.1667, 0.6667, 0.1632], ["Ga", 0.3333, 1.0, 0.1632], ["Ga", 0.1667, 0.1667, 0.1632], ["Ga", 0.3333, 0.5, 0.1632], ["Ga", 0.5, 0.8333, 0.1632], ["Ga", 0.5, 0.3333, 0.1632], ["Ga", 0.6667, 0.6667, 0.1632], ["Ga", 0.8333, 1.0, 0.1632], ["Ga", 0.6667, 0.1667, 0.1632], ["Ga", 0.8333, 0.5, 0.1632], ["Ga", 0.0, 0.8333, 0.1632], ["Ga", 1.0, 0.3333, 0.1632], ["N", 0.0, 0.5, 0.1767], ["N", 0.1667, 0.8333, 0.1767], ["N", 0.0, 0.0, 0.1767], ["N", 0.1667, 0.3333, 0.1767], ["N", 0.3333, 0.6667, 0.1767], ["N", 0.3333, 0.1667, 0.1767], ["N", 0.5, 0.5, 0.1767], ["N", 0.6667, 0.8333, 0.1767], ["N", 0.5, 0.0, 0.1767], ["N", 0.6667, 0.3333, 0.1767], ["N", 0.8333, 0.6667, 0.1767], ["N", 0.8333, 0.1667, 0.1767], ["Ga", 0.0, 0.5, 0.2177], ["Ga", 0.1667, 0.8333, 0.2177], ["Ga", 0.0, 0.0, 0.2177], ["Ga", 0.1667, 0.3333, 0.2177], ["Ga", 0.3333, 0.6667, 0.2177], ["Ga", 0.3333, 0.1667, 0.2177], ["Ga", 0.5, 0.5, 0.2177], ["Ga", 0.6667, 0.8333, 0.2177], ["Ga", 0.5, 0.0, 0.2177], ["Ga", 0.6667, 0.3333, 0.2177], ["Ga", 0.8333, 0.6667, 0.2177], ["Ga", 0.8333, 0.1667, 0.2177], ["N", 0.1667, 0.6667, 0.2311], ["N", 0.3333, 1.0, 0.2311], ["N", 0.1667, 0.1667, 0.2311], ["N", 0.3333, 0.5, 0.2311], ["N", 0.5, 0.8333, 0.2311], ["N", 0.5, 0.3333, 0.2311], ["N", 0.6667, 0.6667, 0.2311], ["N", 0.8333, 1.0, 0.2311], ["N", 0.6667, 0.1667, 0.2311], ["N", 0.8333, 0.5, 0.2311], ["N", 0.0, 0.8333, 0.2311], ["N", 1.0, 0.3333, 0.2311], ["H", 0.3333, 1.0, 0.2524], ["H", 0.1667, 0.1667, 0.2524], ["H", 0.3333, 0.5, 0.2524], ["H", 0.5, 0.8333, 0.2524], ["H", 0.6667, 0.6667, 0.2524], ["H", 0.6667, 0.1667, 0.2524], ["H", 0.8333, 0.5, 0.2524], ["H", 0.0, 0.8333, 0.2524], ["H", 1.0, 0.3333, 0.2524], ["O", 0.6693, 0.8177, 0.6285], ["O", 0.1178, 0.8632, 0.8154], ["O", 0.834, 0.1829, 0.8394], ["O", 0.8324, 0.6879, 0.6227], ["O", 0.1152, 0.7373, 0.766], ["O", 0.0055, 0.019, 0.9048], ["Ti", 0.0048, 0.9694, 0.6602], ["Nd", 0.5303, 0.4035, 0.9315], ["O", 0.5942, 0.4723, 0.7285], ["Nd", 0.6888, 0.0139, 0.6584], ["O", 0.2127, 0.9999, 0.8701], ["O", 0.7908, 0.1847, 0.9009], ["Nd", 0.8354, 0.7937, 0.9314], ["O", 0.5284, 0.6146, 0.6743], ["O", 0.7298, 0.9204, 0.8567], ["O", 0.9949, 0.9959, 0.9593], ["O", 0.0836, 0.6028, 0.8523], ["Nd", 0.2145, 0.0286, 0.9239], ["O", 0.9614, 0.175, 0.7355], ["Nd", 0.8011, 0.2493, 0.7481], ["Ti", 0.9374, 0.6142, 0.6444], ["O", 0.7935, 0.4641, 0.8301], ["O", 0.6701, 0.3745, 0.7737], ["Nd", 0.2932, 0.8365, 0.8606], ["Ti", 0.7609, 0.5452, 0.7495], ["Nd", 0.6894, 0.9223, 0.8052], ["O", 0.3345, 0.6668, 0.9425], ["Ti", 0.3826, 0.5999, 0.7895], ["O", 0.5088, 0.5161, 0.6268], ["O", 0.5919, 0.9151, 0.9083], ["Nd", 0.821, 0.9177, 0.7192], ["O", 0.0747, 0.5646, 0.965], ["O", 0.7282, 0.4362, 0.9072], ["O", 0.7907, 0.2454, 0.6791], ["O", 0.0331, 0.6529, 0.9137], ["O", 0.1598, 0.1688, 0.7753], ["O", 0.3065, 0.841, 0.704], ["O", 0.926, 0.9966, 0.8131], ["O", 0.4273, 0.4716, 0.776], ["Ti", 0.5362, 0.8011, 0.9376], ["Ti", 0.3572, 0.5295, 0.6482], ["Nd", 0.4211, 0.5326, 0.7216], ["O", 0.6383, 0.9435, 0.7043], ["O", 0.5355, 0.6832, 0.814], ["O", 0.1036, 0.7639, 0.6245], ["Ti", 0.2725, 0.467, 0.939], ["O", 0.5039, 0.9458, 0.9608], ["Nd", 0.3711, 0.2442, 0.86], ["O", 0.2937, 0.2952, 0.725], ["O", 0.811, 0.6205, 0.96], ["O", 0.3036, 0.8739, 0.9128], ["O", 0.9757, 0.1007, 0.677], ["O", 0.6482, 0.3104, 0.9599], ["Nd", 0.0109, 0.3214, 0.6615], ["Nd", 0.4364, 0.2507, 0.7608], ["O", 0.3278, 0.4094, 0.909], ["O", 0.352, 0.1808, 0.9585], ["Nd", 0.0083, 0.5626, 0.8054], ["Nd", 0.0512, 0.2436, 0.8083], ["O", 0.8492, 0.4702, 0.7281], ["Nd", 0.5703, 0.1095, 0.9261], ["O", 0.0631, 0.9828, 0.7319], ["O", 0.154, 0.3206, 0.9622], ["O", 0.05, 0.0169, 0.6241], ["O", 0.8241, 0.6385, 0.785], ["O", 0.8345, 0.7507, 0.8797], ["O", 0.3474, 0.8131, 0.8098], ["Nd", 0.9673, 0.8756, 0.7783], ["O", 0.0423, 0.64, 0.6748], ["Ti", 0.2462, 0.8694, 0.7906], ["O", 0.6472, 0.073, 0.778], ["Ti", 0.6853, 0.6681, 0.6512], ["O", 0.1681, 0.8463, 0.9602], ["O", 0.4065, 0.6883, 0.7547], ["O", 0.9496, 0.4714, 0.6266], ["Ti", 0.7218, 0.076, 0.8683], ["O", 0.3355, 0.6675, 0.6299], ["O", 0.1664, 0.2604, 0.85], ["Nd", 0.6113, 0.5062, 0.8118], ["O", 0.9113, 0.3372, 0.7895], ["O", 0.4341, 0.1978, 0.9047], ["O", 0.7666, 0.8801, 0.7646], ["O", 0.13, 0.9291, 0.675], ["O", 0.4707, 0.2605, 0.8153], ["Nd", 0.673, 0.3526, 0.6943], ["O", 0.3426, 0.0118, 0.766], ["Nd", 0.9705, 0.1735, 0.9312], ["Ti", 0.1856, 0.7242, 0.9365], ["O", 0.8254, 0.8213, 0.6715], ["O", 0.4339, 0.4991, 0.9628], ["O", 0.7532, 0.5425, 0.6629], ["O", 0.492, 0.9932, 0.6315], ["O", 0.859, 0.1656, 0.6271], ["Nd", 0.478, 0.9363, 0.7374], ["O", 0.3614, 0.6749, 0.8722], ["O", 0.8537, 0.7222, 0.7322], ["O", 0.2535, 0.482, 0.6794], ["O", 0.5932, 0.6784, 0.9199], ["O", 0.2063, 0.4986, 0.8048], ["Nd", 0.0781, 0.7753, 0.7171], ["O", 0.0947, 0.417, 0.9168], ["O", 0.8301, 0.2048, 0.961], ["O", 0.5593, 0.0601, 0.8551], ["O", 0.5677, 0.1792, 0.727], ["Nd", 0.5772, 0.6967, 0.8727], ["Nd", 0.9933, 0.9607, 0.8587], ["Nd", 0.8666, 0.5672, 0.8733], ["O", 0.2047, 0.3748, 0.6276], ["Nd", 0.6729, 0.2329, 0.8151], ["O", 0.6878, 0.8458, 0.9615], ["Ti", 0.1222, 0.1673, 0.7389], ["Nd", 0.2782, 0.8336, 0.658], ["O", 0.5464, 0.4841, 0.8579], ["Nd", 0.1788, 0.4641, 0.8714], ["Nd", 0.877, 0.4332, 0.9392]]}, "definitions": "The barrier for holes is the channel's valence edge less the insulator's, and that for electrons is the insulator's conduction edge less the channel's. By our own rule, the glass's valence edge passes over one filled level for every 20 anions, which in oxides usually puts it 0.2 to 0.7 eV under the highest, and with nitrogen can put it further. Its conduction edge passes over up to as many empty levels that are spread over fewer than ten atoms.", "run_times": ["r²SCAN and HSE06 on the channel's crystal in our DFT code (4 atoms): 11 s on 16 vCPUs (Intel Xeon).", "melt, quench and vibrations of the glass with PET-MAD, 6 runs (98 atoms): 2,067 to 2,386 s each on 4 vCPUs (AMD EPYC).", "r²SCAN relaxation of the glass in our DFT code, 6 runs (98 atoms): 191 to 723 s each on 16 vCPUs (AMD EPYC, Intel Xeon).", "levels of the glass in our DFT code, once with HSE06 and twice with dielectric-dependent PBE0, 6 runs (98 atoms): 285 to 993 s each on 16 vCPUs (AMD EPYC, Intel Xeon).", "melt and quench of the insulator on the channel with PET-MAD, 10 runs (283 atoms): 814 to 1,801 s each on 16 vCPUs (AMD EPYC, Intel Xeon).", "r²SCAN relaxation of the stack in our DFT code, 10 runs (373 atoms): 473 to 1,385 s each on 16 vCPUs (AMD EPYC, Intel Xeon)."]}